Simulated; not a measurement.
{"formula": "GaSb", "space_group": "P6_3mc", "property": "point defect", "of": {"defect": "interstitial Sb"}, "method": {"name": "r²SCAN+rVV10 supercell at one k-point, searched from several starting structures in PBEsol, corrected for its size, and set against HSE06's band edges", "program": "VASP 6.6.1, with our DFT code for the band edges and the permittivity, and pydefect 0.10.1 for the correction"}, "notes": ["The remaining notes are on the crystal's structure and ground state.", "The ground state's two gaps alone don't show whether spin–orbit coupling has inverted the bands.", "With spin–orbit coupling a gap in r²SCAN+rVV10 is usually too narrow, unless the bands are inverted, so it needn't be nearer the real one than the gap without."], "caution": "Some of these results are doubtful; see the notes after them.", "values": {"host_band_gap_eV": 0.74, "stable_charges": [1, 0, -1], "transition_levels": [{"charges": "+1/0", "above_valence_band_eV": 0.23, "below_conduction_band_eV": 0.51}, {"charges": "0/-1", "above_valence_band_eV": 0.6, "below_conduction_band_eV": 0.14}], "formation_energy_with_fermi_level_at_valence_band_top_eV": {"+1": 2.83, "0": 3.06, "-1": 3.66, "-2": 5.2, "-3": 5.59}, "formation_energy_with_fermi_level_in_mid_gap_eV": 3.06, "growth_for_these_energies": {"favours_the_defect": "most", "chemical_potentials_from_elements_at_0_K_eV": {"Sb": 0.0}, "in_equilibrium_with": ["elemental Sb"]}, "opposite_growth": {"chemical_potentials_from_elements_at_0_K_eV": {"Sb": -0.39}, "in_equilibrium_with": ["elemental Ga"], "adds_to_formation_energy_eV": 0.39}, "unpaired_electrons": {"+1": 0, "0": 1, "-1": 0}, "capture_of_a_carrier": {"charge_before": 1, "captures": "electron", "zero_phonon_line_eV": 0.51, "relaxation_energy_eV": 0.12, "mean_phonon_energy_meV": 15, "huang_rhys_factor": 7.8, "classical_barrier_to_nonradiative_capture_eV": 0.33, "emission_peak_if_radiative_eV": 0.39, "emission_width_at_300_K_eV": 0.18}}, "structure": {"cell": {"a": 4.301, "c": 7.094}, "sites": [["Ga", "2b", "1/3", "2/3", 0], ["Sb", "2b", "1/3", "2/3", 0.3737]], "relaxed_in": "r²SCAN+rVV10", "starting_structure": "a calculated one from the Materials Project"}, "ground_state": {"method": "r²SCAN+rVV10", "program": "our DFT code", "energy_above_hull_meV_per_atom": 12, "magnetic_order": "none"}, "notes_on_the_results": {"notes": ["Charges from +1 to −3 were calculated, in a supercell of 48 atoms whose images lie 11.2 Å apart. There, at one mean-value k-point, away from Γ, VASP relaxed 21 defect structures with PBEsol, and then, with r²SCAN+rVV10, the best at each charge that the defect held. A relaxation stops, often at its first step in the second functional, once it is predicted to gain under 4 meV more in the first or 8 meV in the second, and that gain is counted. One that runs out of steps may have up to 50 meV left. The size correction (after Kumagai and Oba) uses a static permittivity of 14.8 to 15.3 by axis. Across a direct gap of only 0.45 eV that permittivity may be too large, and so the correction too small.", "Aligned by the mean electrostatic potential, HSE06's valence-band top lies 0.13 eV below r²SCAN+rVV10's, and its conduction-band bottom 0.20 eV above r²SCAN+rVV10's, whose gap is 0.41 eV with the supercell's settings. These values leave out spin–orbit coupling, which narrows the ground state's gap by 0.23 eV. Unless it is said below, a deep level stays put while those edges move, so its depth changes by that edge's shift.", "At a charge of −1, it has 3 Ga at 2.55 to 2.91 Å and 1 Sb at 2.86 Å, and one Sb atom has moved 1.6 Å away from it. At a charge of 0, with one unpaired electron and 50% of the atoms' spin on two Sb, it has 3 Ga at 2.57 to 2.87 Å and 1 Sb at 2.82 Å, and one Sb atom has moved 1.6 Å away from it. At a charge of +1, it has 3 Ga at 2.60 to 2.82 Å and 1 Sb at 2.78 Å, and one Sb atom has moved 1.7 Å away from it.", "At a charge of −3 it or the atoms near it can rearrange, but the best such structure that was found misses being stable by 0.46 eV where it comes nearest: it has 2 Ga at 2.64 Å and 1 Sb at 2.79 Å, and 2 Sb atoms have moved 1.4 to 1.5 Å off their sites.", "At a charge of +1 the defect can capture an electron from the conduction-band bottom, which frees 0.51 eV. The atoms then move, by 4.0 amu^½ Å in mass-weighted distance, and give 0.12 eV to phonons, so the emission peaks at 0.39 eV. By the forces that set off that motion, the phonons' mean energy is 15 meV, and so the Huang–Rhys factor is 7.8. That makes the band 0.10 eV wide at half its height in the cold, and 0.18 eV at 300 K. The two states' parabolas cross 0.33 eV up, which is the classical barrier to capture without light. Any error in HSE06's gap passes into these energies. Stiff modes rule the phonons' mean energy, so the Huang–Rhys factor is a lower bound. In our tests in GaN, this method's emission peaks were 0.15 to 0.9 eV too low.", "At a charge of −3 at least one starting structure didn't settle, or rearranged the whole cell, and is left out.", "At a charge of −2, where it isn't stable, the last carriers may be the band's own, which only so small a cell holds near the defect. The level (0/−1) lies inside r²SCAN's own conduction band, and would leave the gap if it moved with that edge to HSE06's. Each charge's spin was chosen at a k-point that splits degenerate levels, and in PBEsol unless another came close there, so a higher one may be the true one. Only the nearest neighbours are listed, so longer bonds may be left out.", "The remaining notes are on the crystal's structure and ground state.", "The crystal lies 12 meV per atom above another structure of this formula, one from the Materials Project in space group F-43m.", "In r²SCAN+rVV10, a gap as narrow as this crystal's is often half the real one, or less."], "on_the_method": {"known_error": "This sort of defect wasn't checked systematically, but donors' levels deeper than 0.1 eV were 0.4 eV from measured ones on average, and anion vacancies' 0.6 eV; formation energies were 0.5 eV off for Schottky and Frenkel pairs, nearly all in halides, and a like calculation of neutral oxygen vacancies was 0.8 eV off."}}, "run_times": {"this_property": ["Our DFT code, r²SCAN single point, 2 runs (4 atoms): 6 s (108 k-points) and 9 s (486 k-points) on 4 vCPUs.", "Our DFT code, r²SCAN single point with band energies, 2 runs (4 atoms, 245 k-points): 7 s (bands at 15 k-points) and 12 s (bands at 112 k-points) on 4 vCPUs (Intel Xeon).", "Our DFT code, HSE06 single point with band energies (4 atoms, 196 k-points, bands at 2 k-points): 27 s on 16 vCPUs (AMD EPYC).", "Our DFT code, r²SCAN single point with band energies (4 atoms, 196 k-points, bands at 4 k-points): 6 s on 4 vCPUs (AMD EPYC).", "Our DFT code, r²SCAN DFPT Γ-point phonons, permittivity and Born charges with their ground state (4 atoms, 486 k-points, 1,568-point k-mesh for the density and further k-points of its own for the field's response): 68 s on 16 vCPUs (AMD EPYC).", "pydefect, finite-size charge corrections, 24 runs: 2 to 3 s each on 4 vCPUs, summing to 52 s.", "Its runs, timed or not, include those on the perfect crystal, and any on an element, but not those behind its hull of competing phases."]}}